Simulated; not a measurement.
{"material": "AgMg(110) on NbSi₂(0001) (C40 structure)", "family": "metal films on silicides and a germanide", "design": {"metal": "AgMg(110)", "substrate": "NbSi2(0001)"}, "interface": "AgMg(110) on NbSi₂(0001) (C40 structure)", "metal_structure": "caesium chloride", "model": "A clean film on a clean face, at 0 K. It is strained to a common cell with at least six of its atoms to a layer, and never to a smaller one or a multiple of that, even where the two lattices match, so it usually meets the face at many different sites. The work of adhesion is the work to part them, or twice the metal's surface energy if that is less. The contact angle follows from it by the Young–Dupré equation.", "method": "r²SCAN+rVV10 with PAW at 450 eV, in the DFT code. The learned potential PET-MAD searched for the face's reconstruction and the film's placing, and DFT relaxed the lowest that it found, with the ceramic's lower half held and the film's outer layers rigid. There is no dipole correction. Each material's crystal and surface energy, and an insulator's band edges, were calculated once beforehand, and aren't among this design's timed runs.", "check_against_measurements": {"summary": "No measurement of wetting was found for these crystals, so the values are unchecked. On insulating oxides and halides, the same method's changes were 0.73 J/m² off, against 0.84 for predicting none.", "properties": {}}, "warnings": ["The film is perfectly ordered, and none of its elements is let gather at a face. Its contact angle is only formal."], "work_of_adhesion_J_per_m2": 2.18, "work_to_part_J_per_m2": 2.19, "work_to_part_before_sides_relax_J_per_m2": 2.31, "work_to_part_by_PET_MAD_J_per_m2": 2.06, "given_back_as_sides_relax_J_per_m2": {"film": 0.07, "ceramic": 0.05}, "contact_angle_degrees": 0, "metal_surface_energy_J_per_m2": 1.09, "ceramic_surface_energy_mean_of_both_faces_J_per_m2": 2.64, "first_layer_above_highest_ceramic_atom_angstrom": 2.31, "first_layer_to_nearest_ceramic_atom": {"Ag–Nb": {"least_angstrom": 2.92, "mean_angstrom": 3.02, "film_atoms": 5, "film_atoms_near_the_least": 5, "near_means_within_angstrom": 0.35}, "Ag–Si": {"least_angstrom": 2.56, "mean_angstrom": 2.72, "film_atoms": 5, "film_atoms_near_the_least": 5, "near_means_within_angstrom": 0.35}, "Mg–Nb": {"least_angstrom": 2.9, "mean_angstrom": 3.01, "film_atoms": 5, "film_atoms_near_the_least": 5, "near_means_within_angstrom": 0.35}, "Mg–Si": {"least_angstrom": 2.74, "mean_angstrom": 2.77, "film_atoms": 5, "film_atoms_near_the_least": 5, "near_means_within_angstrom": 0.35}}, "in_the_top_angstrom_of_a_cell_of_the_bare_face": "2 Si and 1 Nb", "area_angstrom2": 79.3, "film_principal_strains": [0.0288, 0.008], "angle_as_laid_between_film_shortest_in_plane_bond_and_face_shortest_repeat_degrees": 25.3, "k_mesh": [5, 2, 1], "crystals": ["NbSi₂ is indexed in P6222, with a = 4.783 Å, c = 6.579 Å, as DFT relaxed it. It started from the Crystallography Open Database's entry 1532204, which PET-MAD relaxed first.", "AgMg is indexed in Pm-3m, with a = 3.288 Å, as DFT relaxed it. It started from the Crystallography Open Database's entry 1509456, which PET-MAD relaxed first."], "structure_relaxed_by_PET_MAD": {"cell_angstrom": [[4.783, 0.0, 0.0], [0.0, 16.57, 0.0], [0.0, 0.0, 31.375]], "elements": ["Nb", "Nb", "Nb", "Nb", "Si", "Si", "Si", "Si", "Si", "Si", "Si", "Si", "Nb", "Nb", "Nb", "Nb", "Si", "Si", "Si", "Si", "Si", "Si", "Si", "Si", "Nb", "Nb", "Nb", "Nb", "Si", "Si", "Si", "Si", "Si", "Si", "Si", "Si", "Nb", "Nb", "Nb", "Nb", "Si", "Si", "Si", "Si", "Si", "Si", "Si", "Si", "Nb", "Nb", "Nb", "Nb", "Si", "Si", "Si", "Si", "Si", "Si", "Si", "Si", "Nb", "Nb", "Nb", "Nb", "Si", "Si", "Si", "Si", "Si", "Si", "Si", "Si", "Mg", "Mg", "Mg", "Mg", "Mg", "Ag", "Ag", "Ag", "Ag", "Ag", "Mg", "Mg", "Mg", "Mg", "Mg", "Ag", "Ag", "Ag", "Ag", "Ag", "Mg", "Mg", "Mg", "Mg", "Mg", "Ag", "Ag", "Ag", "Ag", "Ag", "Mg", "Mg", "Mg", "Mg", "Mg", "Ag", "Ag", "Ag", "Ag", "Ag"], "positions_angstrom": [[1.197, 2.074, 5.577], [3.588, 6.216, 5.577], [1.197, 10.359, 5.577], [3.588, 14.501, 5.577], [3.56, 0.678, 5.501], [1.168, 4.82, 5.501], [3.56, 8.963, 5.501], [1.168, 13.105, 5.501], [3.618, 3.471, 5.5], [1.226, 7.613, 5.5], [3.618, 11.756, 5.5], [1.226, 15.898, 5.5], [3.588, 2.073, 7.74], [1.196, 6.215, 7.74], [3.588, 10.358, 7.74], [1.196, 14.5, 7.74], [1.266, 3.479, 7.698], [3.658, 7.622, 7.698], [1.266, 11.764, 7.698], [3.658, 15.907, 7.698], [1.125, 0.667, 7.698], [3.516, 4.809, 7.698], [1.125, 8.952, 7.698], [3.516, 13.094, 7.698], [2.392, 0.0, 9.91], [0.0, 4.143, 9.91], [2.392, 8.285, 9.91], [0.0, 12.428, 9.91], [0.0, 1.315, 9.91], [2.392, 5.458, 9.91], [0.0, 9.6, 9.91], [2.392, 13.743, 9.91], [2.392, 2.828, 9.91], [0.0, 6.97, 9.91], [2.392, 11.113, 9.91], [0.0, 15.255, 9.91], [1.204, 2.069, 12.1], [3.582, 6.214, 12.107], [1.19, 10.355, 12.109], [3.595, 14.496, 12.107], [3.65, 0.652, 12.104], [1.248, 4.8, 12.101], [3.632, 8.942, 12.112], [1.252, 13.075, 12.11], [3.538, 3.486, 12.101], [1.136, 7.632, 12.106], [3.534, 11.767, 12.106], [1.154, 15.911, 12.099], [3.619, 2.069, 14.278], [1.188, 6.21, 14.281], [3.574, 10.354, 14.302], [1.222, 14.499, 14.277], [1.256, 3.498, 14.282], [3.615, 7.63, 14.306], [1.25, 11.77, 14.319], [3.683, 15.912, 14.303], [1.191, 0.643, 14.288], [3.54, 4.791, 14.3], [1.122, 8.937, 14.31], [3.555, 13.077, 14.306], [2.497, 0.028, 16.423], [-0.012, 4.127, 16.429], [2.334, 8.256, 16.447], [-0.001, 12.431, 16.462], [0.147, 1.364, 16.514], [2.425, 5.471, 16.545], [-0.015, 9.611, 16.52], [2.41, 13.767, 16.485], [2.336, 2.776, 16.465], [4.688, 6.91, 16.513], [2.376, 11.107, 16.547], [4.886, 15.263, 16.533], [5.915, 0.021, 18.946], [6.069, 3.397, 18.969], [6.157, 6.66, 18.893], [6.126, 10.019, 18.873], [6.022, 13.27, 18.993], [3.601, 1.871, 18.763], [3.742, 5.033, 19.099], [3.772, 8.374, 19.031], [3.683, 11.602, 19.081], [3.568, 14.745, 18.727], [3.679, 0.038, 21.138], [3.704, 3.329, 21.262], [3.689, 6.698, 21.293], [3.685, 9.98, 21.31], [3.702, 13.324, 21.253], [6.089, 1.673, 21.199], [6.127, 5.047, 21.209], [6.009, 8.346, 21.175], [6.125, 11.613, 21.216], [6.099, 14.98, 21.239], [6.105, 0.046, 23.55], [6.105, 3.36, 23.55], [6.105, 6.674, 23.55], [6.105, 9.988, 23.55], [6.105, 13.302, 23.55], [3.713, 1.703, 23.55], [3.713, 5.017, 23.55], [3.713, 8.331, 23.55], [3.713, 11.645, 23.55], [3.713, 14.959, 23.55], [3.713, 0.046, 25.874], [3.713, 3.36, 25.874], [3.713, 6.674, 25.874], [3.713, 9.988, 25.874], [3.713, 13.302, 25.874], [6.105, 1.703, 25.874], [6.105, 5.017, 25.874], [6.105, 8.331, 25.874], [6.105, 11.645, 25.874], [6.105, 14.959, 25.874]]}, "structure_relaxed_by_DFT": {"cell_angstrom": [[4.783, 0.0, 0.0], [0.0, 16.57, 0.0], [0.0, 0.0, 31.375]], "elements": ["Nb", "Nb", "Nb", "Nb", "Si", "Si", "Si", "Si", "Si", "Si", "Si", "Si", "Nb", "Nb", "Nb", "Nb", "Si", "Si", "Si", "Si", "Si", "Si", "Si", "Si", "Nb", "Nb", "Nb", "Nb", "Si", "Si", "Si", "Si", "Si", "Si", "Si", "Si", "Nb", "Nb", "Nb", "Nb", "Si", "Si", "Si", "Si", "Si", "Si", "Si", "Si", "Nb", "Nb", "Nb", "Nb", "Si", "Si", "Si", "Si", "Si", "Si", "Si", "Si", "Nb", "Nb", "Nb", "Nb", "Si", "Si", "Si", "Si", "Si", "Si", "Si", "Si", "Mg", "Mg", "Mg", "Mg", "Mg", "Ag", "Ag", "Ag", "Ag", "Ag", "Mg", "Mg", "Mg", "Mg", "Mg", "Ag", "Ag", "Ag", "Ag", "Ag", "Mg", "Mg", "Mg", "Mg", "Mg", "Ag", "Ag", "Ag", "Ag", "Ag", "Mg", "Mg", "Mg", "Mg", "Mg", "Ag", "Ag", "Ag", "Ag", "Ag"], "positions_angstrom": [[1.197, 2.074, 5.577], [3.588, 6.216, 5.577], [1.197, 10.359, 5.577], [3.588, 14.501, 5.577], [3.56, 0.678, 5.501], [1.168, 4.82, 5.501], [3.56, 8.963, 5.501], [1.168, 13.105, 5.501], [3.618, 3.471, 5.5], [1.226, 7.613, 5.5], [3.618, 11.756, 5.5], [1.226, 15.898, 5.5], [3.588, 2.073, 7.74], [1.196, 6.215, 7.74], [3.588, 10.358, 7.74], [1.196, 14.5, 7.74], [1.266, 3.479, 7.698], [3.658, 7.622, 7.698], [1.266, 11.764, 7.698], [3.658, 15.907, 7.698], [1.125, 0.667, 7.698], [3.516, 4.809, 7.698], [1.125, 8.952, 7.698], [3.516, 13.094, 7.698], [2.392, 0.0, 9.91], [0.0, 4.143, 9.91], [2.392, 8.285, 9.91], [0.0, 12.428, 9.91], [0.0, 1.315, 9.91], [2.392, 5.458, 9.91], [0.0, 9.6, 9.91], [2.392, 13.743, 9.91], [2.392, 2.828, 9.91], [0.0, 6.97, 9.91], [2.392, 11.113, 9.91], [0.0, 15.255, 9.91], [1.208, 2.072, 12.097], [3.58, 6.22, 12.108], [1.188, 10.359, 12.113], [3.597, 14.495, 12.105], [3.651, 0.653, 12.108], [1.244, 4.807, 12.108], [3.627, 8.946, 12.122], [1.249, 13.073, 12.112], [3.542, 3.493, 12.11], [1.137, 7.638, 12.119], [3.538, 11.773, 12.123], [1.16, 15.917, 12.102], [3.628, 2.074, 14.287], [1.181, 6.211, 14.302], [3.559, 10.357, 14.328], [1.224, 14.51, 14.28], [1.271, 3.5, 14.287], [3.616, 7.632, 14.32], [1.251, 11.776, 14.332], [3.704, 15.916, 14.299], [1.188, 0.648, 14.293], [3.521, 4.796, 14.31], [1.094, 8.948, 14.32], [3.537, 13.097, 14.322], [2.546, 0.066, 16.41], [-0.011, 4.12, 16.41], [2.293, 8.237, 16.437], [-0.017, 12.453, 16.453], [0.193, 1.383, 16.545], [2.442, 5.473, 16.588], [-0.05, 9.621, 16.569], [2.346, 13.758, 16.523], [2.315, 2.755, 16.492], [4.654, 6.896, 16.546], [2.381, 11.142, 16.594], [4.964, 15.333, 16.548], [5.893, -0.015, 18.927], [6.092, 3.384, 18.965], [6.149, 6.643, 18.898], [6.142, 10.017, 18.88], [6.048, 13.27, 18.997], [3.63, 1.856, 18.754], [3.735, 5.053, 19.027], [3.822, 8.403, 18.96], [3.688, 11.554, 19.01], [3.607, 14.707, 18.626], [3.624, 0.024, 21.034], [3.672, 3.322, 21.201], [3.69, 6.702, 21.229], [3.689, 9.979, 21.268], [3.668, 13.327, 21.166], [6.035, 1.667, 21.16], [6.107, 5.042, 21.21], [6.041, 8.338, 21.16], [6.106, 11.611, 21.2], [6.036, 14.967, 21.246], [6.094, 0.044, 23.488], [6.094, 3.358, 23.488], [6.094, 6.672, 23.488], [6.094, 9.986, 23.488], [6.094, 13.3, 23.488], [3.702, 1.701, 23.488], [3.702, 5.015, 23.488], [3.702, 8.329, 23.488], [3.702, 11.643, 23.488], [3.702, 14.957, 23.488], [3.702, 0.044, 25.812], [3.702, 3.358, 25.812], [3.702, 6.672, 25.812], [3.702, 9.986, 25.812], [3.702, 13.3, 25.812], [6.094, 1.701, 25.812], [6.094, 5.015, 25.812], [6.094, 8.329, 25.812], [6.094, 11.643, 25.812], [6.094, 14.957, 25.812]]}, "work_of_adhesion_is_capped": "The calculated work to part is larger than the metal's own work of cohesion, so the work of adhesion is the latter. The work to part is the interface's, and a margin of under about 0.1 J/m² doesn't settle which would break first.", "run_times": ["search of a film's placings with PET-MAD (112 atoms): 60 s on 16 vCPUs (AMD EPYC).", "r²SCAN+rVV10 relaxation of a slab, 5 runs (40 to 112 atoms): 31 to 244 s each on 16 vCPUs (AMD EPYC, Intel Xeon)."]}